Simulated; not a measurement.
{"formula": "C17H17NO", "space_group": "P2_1", "property": "effective masses", "method": {"name": "r²SCAN+rVV10 without spin–orbit coupling or phonons, as the bare bands' conductivity masses, averaged over each edge's carriers at 300 K", "program": "The DFT code and BoltzTraP2 26.3.1"}, "notes": ["A carrier's mass is the harmonic mean over directions.", "The distance to the next band is the least at one k-point, among the states within 0.1 eV of the edge.", "Values are capped at 50 mₑ. A heavier mass is only rough, and the interpolation's noise can make it far too light.", "Coordinates of k are in the reciprocal axes of the conventional cell.", "The remaining notes are on the crystal's structure and ground state.", "In a crystal of molecules, the gap in r²SCAN+rVV10 was typically 35 to 45% narrower than by G₀W₀ in our tests."], "values": {"electron_mass_mₑ": 6.4, "electron_masses_by_direction_mₑ": {"along b": 3.5, "at 4° from a": 7.6, "at 4° from the normal to the ab plane": 21}, "electron_density_of_states_mass_mₑ": 5.9, "effective_density_of_conduction_states_at_300_K_per_cm3": 3.6e+20, "conduction_bottom_at": "Γ", "distance_to_the_next_conduction_band_eV": 0.02, "hole_mass_mₑ": 8.9, "hole_masses_by_direction_mₑ": {"along a": 3.6, "along b": 24, "along c": "over 50"}, "hole_density_of_states_mass_mₑ": 9.2, "effective_density_of_valence_states_at_300_K_per_cm3": 7e+20, "valence_top_at": "zone-boundary point k = (0, 0, 0.5)", "distance_to_the_next_valence_band_eV": 0.0}, "structure": {"cell": {"a": 7.26, "b": 4.755, "c": 18.765, "beta": 90.58}, "sites": [["C", "2a", -0.0091, 0, 0.1811], ["C", "2a", 0.0203, 0.1675, 0.9173], ["C", "2a", 0.0484, 0.2328, 0.3589], ["C", "2a", 0.103, 0.6377, 0.7567], ["C", "2a", 0.1019, 0.3005, 0.8585], ["C", "2a", 0.1195, 0.1026, 0.4245], ["C", "2a", 0.1552, 0.7367, 0.0632], ["C", "2a", 0.173, 0.0775, 0.1615], ["C", "2a", 0.2183, 0.2506, 0.4727], ["C", "2a", 0.2547, 0.9451, 0.1011], ["C", "2a", 0.2745, 0.2865, 0.1984], ["C", "2a", 0.2901, 0.1362, 0.538], ["C", "2a", 0.3972, 0.2831, 0.5835], ["C", "2a", 0.4332, 0.0272, 0.0801], ["C", "2a", 0.4471, 0.3626, 0.1762], ["C", "2a", 0.4736, 0.173, 0.6516], ["C", "2a", 0.4727, 0.7329, 0.8833], ["H", "2a", -0.0186, 0.8415, 0.3226], ["H", "2a", 0.0908, 0.8665, 0.7593], ["H", "2a", 0.0955, 0.0094, 0.9472], ["H", "2a", 0.0906, 0.8809, 0.4324], ["H", "2a", 0.2199, 0.6307, 0.0187], ["H", "2a", 0.2499, 0.586, 0.7593], ["H", "2a", 0.2422, 0.2475, 0.8444], ["H", "2a", 0.2143, 0.3931, 0.2437], ["H", "2a", 0.2468, 0.4709, 0.4616], ["H", "2a", 0.2534, 0.92, 0.5508], ["H", "2a", 0.3356, 0.7939, 0.8997], ["H", "2a", 0.3755, 0.6632, 0.3494], ["H", "2a", 0.4333, 0.4982, 0.5695], ["H", "2a", 0.421, -0.0372, 0.6634], ["H", "2a", 0.4396, 0.3137, 0.6958], ["H", "2a", 0.4944, 0.9236, 0.0344], ["H", "2a", 0.479, 1.0269, 0.7956], ["O", "2a", 0.0578, 0.4902, 0.3474], ["N", "2a", -0.0277, 0.0513, 0.3117]], "relaxed_in": "r²SCAN+rVV10", "starting_structure": "a measured one from the Crystallography Open Database"}, "ground_state": {"method": "r²SCAN+rVV10", "program": "dft", "energy_above_hull_meV_per_atom": 154, "magnetic_order": "none"}, "notes_on_the_results": {"notes": ["The valence band comes within 0.02 eV of its top at Γ too.", "Holes, whose edge lies at the zone-boundary point k = (0, 0, 0.5): 3.60 mₑ along a, 23.5 along b and 60 along c, with a harmonic mean of 8.91. Their band comes within 0.02 eV of that edge at Γ, where the gap counts as direct. Their density-of-states mass, with all bands and valleys, is 9.20 mₑ. At the edge's own wavevector, the next band lies 0.01 eV lower. Among the states within 0.1 eV of the edge, that vertical distance falls to zero.", "The remaining notes are on the crystal's structure and ground state.", "Its volume ends 7% smaller than in the measured structure from which it began. The calculation leaves out thermal and zero-point expansion."], "on_the_method": {"known_error": "We have no test on crystals of molecules or on bands as narrow as its electrons' and holes', whose masses depend strongly on the functional, and whose real carriers often hop as small polarons."}}, "run_times": {"this_property": ["r²SCAN+rVV10 single point with band energies, 5 runs (72 atoms, 16 k-points): from 38 s (bands at 32 k-points) to 3.1 min (bands at 320 k-points) on 16 vCPUs, summing to 8.4 min.", "BoltzTraP2, band interpolation and Boltzmann transport (72 atoms, 8 bands, 243 irreducible k-points): 4 s on 4 vCPUs (AMD EPYC).", "Together these used 2.2 vCPU-hours."]}}